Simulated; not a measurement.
{"formula": "La6As5P", "space_group": "C2/m", "property": "relaxed structure and formation energy", "method": {"name": "r²SCAN+rVV10", "program": "dft"}, "notes": ["A learned potential took the relaxation's first steps, and DFT finished it. No distortion of lower symmetry was looked for, except any that an order of spins or orbitals brings, so the crystal may be unstable against one.", "The hull is built from a list of measured and predicted phases of these elements, in the same method. Most of those were relaxed by a learned potential and then loosely by DFT, which in a few left the potential's cell as it was.", "A label such as La1 counts that element's sites, in the structure's order.", "The formation energy is relative to double hcp La, grey As and black P (measured enthalpies usually start from red P or else from white P, which lies higher).", "Our list of phases has no other structure of this formula, so none was compared."], "caution": "Some of these results are doubtful; see the notes after them.", "values": {"formation_energy_eV_per_atom": -1.83, "energy_above_hull_meV_per_atom": 2, "cohesive_energy_eV_per_atom": 5.52, "band_gap_eV": 0.0, "states_at_fermi_level_per_eV_per_atom": 0.016, "unenhanced_sommerfeld_coefficient_mJ_per_K2_per_mol_of_atoms": 0.04, "density_g_per_cm3": 5.88, "volume_Å3_per_atom": 29.15, "magnetic_order": "none", "dimensions_of_bonding": 3, "is_polar": false, "nearest_neighbours_Å": {"La–P": 3.05, "La–As": 3.07}, "neighbours": {"La1": "1 P at 3.05 Å and 5 As (4 at 3.08 and 1 at 3.11 Å) [LaPAs₅ octahedron]", "La2": "1 P at 3.05 Å and 5 As (2 at 3.07, 2 at 3.08 and 1 at 3.10 Å) [LaPAs₅ octahedron]", "As1": "6 La (4 at 3.07 and 2 at 3.11 Å)", "As2": "6 La (2 at 3.07, 2 at 3.08 and 2 at 3.10 Å)", "As3": "6 La at 3.08 Å", "P": "6 La at 3.05 Å"}, "lowest_mixture_of_other_formulas": [{"formula": "LaAs", "space_group": "Fm-3m", "share_of_atoms": 0.833, "formation_energy_eV_per_atom": -1.834, "structure_is_from": "the Materials Project"}, {"formula": "LaP", "space_group": "Fm-3m", "share_of_atoms": 0.167, "formation_energy_eV_per_atom": -1.819, "structure_is_from": "the Materials Project"}], "energy_above_that_mixture_meV_per_atom": 2}, "structure": {"cell": {"a": 7.539, "b": 13.055, "c": 7.538, "beta": 109.46}, "sites": [["La", "4i", 0.2527, 0, 0.7481], ["La", "8j", 0.2478, 0.335, 0.7483], ["As", "2a", 0, 0, 0], ["As", "4g", 0, 0.3327, 0], ["As", "4h", 0, 0.1666, 0.5], ["P", "2d", 0, 0.5, 0.5]], "relaxed_in": "r²SCAN+rVV10", "before_relaxation": {"source": "a calculated one from the Alexandria database", "space_group": "C2/m", "cell": {"a": 7.556, "b": 13.084, "c": 7.555, "beta": 109.47}, "sites": [["La", "4i", 0.2531, 0, 0.7478], ["La", "8j", 0.2474, 0.3353, 0.748], ["As", "2a", 0, 0, 0], ["As", "4g", 0, 0.3325, 0], ["As", "4h", 0, 0.1667, 0.5], ["P", "2d", 0, 0.5, 0.5]]}}, "notes_on_the_results": {"notes": ["The states at the Fermi level are averaged over about 0.1 eV. The mesh of k-points doesn't resolve so few, so they and the Sommerfeld coefficient are only rough.", "Through its 5 As and 1 P, each La shares edges with 12 La, and corners with 6 La (La–P/As–La 179 to 180°).", "The relaxed crystal is itself among the listed phases, one from Alexandria.", "No lower state came from starting with parallel spins.", "Any gap is under 0.05 eV, as the valence and conduction bands touch or nearly do. They are at most 0.02 eV apart.", "Its bands, in r²SCAN+rVV10, touch or overlap only slightly, and that functional can close a real gap."], "on_the_method": {"known_error": "On compounds with a large volume per atom in our tests, it missed measured formation enthalpies by 0.06 eV per atom and volumes by 1.7% on average. Its competing phases and elements may have used any of our builds. Put on one zero, their energies agreed within 0.13 meV per atom in nine of ten, but about one magnetic run in fifty ended in another state."}}, "run_times": {"relaxation_and_ground_state": ["The learned potential PET-MAD, first guess at the structure, which DFT may not use (12 atoms): 12 s on 4 vCPUs (Intel Xeon).", "r²SCAN+rVV10 single point (12 atoms, 3×3×3 k-mesh, spin-polarised): 14 s on 4 vCPUs (AMD EPYC).", "r²SCAN+rVV10 single point, 5 runs (12 atoms): from 5 s (96 k-points, light settings) to 14 s (192 k-points) on 16 vCPUs (AMD EPYC), summing to 50 s.", "r²SCAN+rVV10 relaxation, 2 runs (12 atoms): 9 s (4×4×4 k-mesh, 5 steps) and 10 s (5×5×5 k-mesh, 2 steps) on 16 vCPUs (AMD EPYC).", "r²SCAN+rVV10 single point with band energies, 2 runs (12 atoms, 135 k-points): 12 s (bands at 38 k-points) and 29 s (bands at 192 k-points) on 16 vCPUs (AMD EPYC).", "Together these used 31 vCPU-minutes."]}}